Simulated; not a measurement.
{"formula": "C7H10NO5P", "space_group": "P-1", "property": "refractive index and optical absorption", "method": {"name": "r²SCAN+rVV10 by independent particles, moved to HSE06's gap, without excitons, local fields, phonons or spin–orbit coupling", "program": "dft", "known_error": "In our tests on three crystals of molecules or rare-gas atoms the refractive index was 6 to 9% too high, partly because their relaxed cells are denser than the measured ones."}, "notes": ["Local fields, which are strong in a molecule or a molecular ion, would lower the index most along its bonds, and can halve the birefringence, though they hardly changed a carbonate's.", "The onsets rest on HSE06's gap, which is too narrow in such crystals, and leave out excitons, which lower a real edge and so take back much of that error, or reverse it. In our two tests, that gap lay 0.3 and 0.4 eV above the measured edge of absorption.", "Coordinates of k are in the reciprocal axes of the conventional cell.", "The remaining notes are on the crystal's structure and ground state.", "In a crystal of molecules, the gap in r²SCAN+rVV10 was typically 35 to 45% narrower than by G₀W₀ in our tests."], "structure": {"cell": {"a": 4.771, "b": 9.423, "c": 9.856, "alpha": 77.64, "beta": 76.79, "gamma": 88.65}, "sites": [["C", "2i", -0.0202, 0.1857, 0.0469], ["C", "2i", 0.1088, 0.5966, 0.1146], ["C", "2i", 0.1323, 0.3792, 0.7849], ["C", "2i", 0.1841, 0.6928, 0.983], ["C", "2i", 0.2217, 0.1627, 0.9463], ["C", "2i", 0.3044, 0.2591, 0.8146], ["C", "2i", 0.4244, 0.7615, 0.2875], ["H", "2i", 0.0248, 0.5494, 0.636], ["H", "2i", 0.0814, 0.8905, 0.8517], ["H", "2i", 0.1149, 0.8865, 0.3282], ["H", "2i", 0.1867, 0.1487, 0.3192], ["H", "2i", 0.238, 0.5031, 0.1415], ["H", "2i", 0.23, 0.427, 0.5634], ["H", "2i", 0.3719, 0.6738, 0.904], ["H", "2i", 0.3828, 0.543, 0.6324], ["H", "2i", 0.299, 0.9425, 0.6027], ["H", "2i", 0.3512, 0.069, 0.9696], ["P", "2i", 0.3155, 0.1934, 0.4176], ["O", "2i", 0.1899, 0.1032, 0.5656], ["O", "2i", 0.3016, 0.8874, 0.2542], ["O", "2i", 0.2913, 0.3566, 0.3973], ["O", "2i", 0.3184, 0.6672, 0.3915], ["O", "2i", 0.3552, 0.8382, 0.6302], ["N", "2i", 0.1956, 0.4805, 0.6476]], "relaxed_in": "r²SCAN+rVV10", "starting_structure": "a measured one from the Crystallography Open Database"}, "values": {"refractive_index_at_long_wavelengths": 1.73, "electronic_permittivity": 3.0, "refractive_index_at_589_nm": 1.77, "refractive_index_at_589_nm_by_polarisation": {"at 46° from c": 1.54, "at 38° from b": 1.85, "at 49° from c": 1.9}, "birefringence_at_long_wavelengths": 0.319, "birefringence_at_589_nm": 0.358, "abbe_number": 26, "onset_of_direct_absorption_at_1_per_μm_eV": 4.67, "onset_above_band_gap_eV": 0.19, "onset_of_direct_absorption_at_10_per_μm_eV": 4.72, "direct_absorption_at_589_nm_per_μm": 0, "efficiency_of_an_ideal_solar_cell_0.5_μm_thick_by_direct_absorption_percent": 0.0}, "ground_state": {"method": "r²SCAN+rVV10", "program": "dft", "energy_above_hull_meV_per_atom": 163, "magnetic_order": "none"}, "notes_on_the_results": {"notes": ["Every transition is moved up by 0.79 eV, which makes the least direct gap 4.67 eV, as in HSE06. The band gap in HSE06 is 4.49 eV, and without phonons nothing is absorbed between the two.", "The transition across r²SCAN+rVV10's least direct gap, at the zone-boundary point k = (0, 0.5, 0.5), is allowed: its Kane energy 2|p|²/m is 1.17 eV, as a mean over polarisations.", "Some polarisation reaches 1 per μm at 4.67 eV, and at 4.94 eV all of them do, a spread of 0.26 eV. The first polarisation lies at 43° from b and the last at 37° from c, 86° apart.", "Up to 12 eV, the mean ε₂, smoothed by 0.1 eV, has peaks of 3.0 at 5.1 eV, 3.0 at 5.5 eV, 3.8 at 6.1 eV and 0.90 at 7.7 eV."]}, "run_times": {"this_property": ["HSE06 single point with band energies (48 atoms, 16 k-points, bands at 4 k-points): 28 s on 16 vCPUs (AMD EPYC).", "r²SCAN+rVV10 single point with independent-particle optics (48 atoms, 48 k-points, 186 bands, k·p interpolation between the k-points): 42 s on 16 vCPUs (AMD EPYC).", "r²SCAN+rVV10 single point with independent-particle optics (48 atoms, 48 k-points, 1 k-point for the optics, 70 empty bands): 25 s on 16 vCPUs (AMD EPYC).", "Together these used 25 vCPU-minutes."]}}